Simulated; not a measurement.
{"material": "amorphous In₇₄Ga₂₆ oxide", "nominal_atomic_percent": {"Ga": 10.4, "In": 29.6, "O": 60.0}, "how_its_cells_were_made": "The learned potential PET-MAD-S 1.6 cooled 6 melts of about 100 atoms (starting temperature 3300 to 4000 K) at 73 to 240 K/ps, with its pressure corrected to DFT's, to 45% of their starting temperature, and then to 300 K in a few ps. VASP, in r²SCAN+rVV10 without spin, then relaxed each glass's atoms and volume at 0 K. Springs kept the hot anions from pairing. So fast a quench leaves more disorder than a real glass has, and the composition may really crystallise or unmix.", "cell": "Number 4 of 6. One cell's values scatter about the glass's.", "atoms_in_the_cell": {"Ga": 11, "In": 29, "O": 60}, "structure": {"method": "A learned potential's quench, last relaxed in r²SCAN+rVV10 by our DFT code.", "cubic_cell_side_angstrom": 10.863, "positions_angstrom": {"Ga": [[5.65, 6.39, 4.21], [4.43, 2.36, 0.1], [5.31, 9.53, 3.82], [2.35, 4.97, 0.66], [0.11, 6.82, 9.21], [4.66, 3.92, 4.72], [8.11, 6.87, 10.54], [2.88, 2.57, 6.96], [8.05, 3.97, 5.01], [9.2, 6.8, 3.08], [0.24, 9.95, 10.64]], "In": [[7.32, 6.64, 7.04], [0.55, 3.45, 4.49], [8.94, 9.37, 8.24], [5.49, 7.14, 1.32], [0.64, 9.47, 3.31], [2.94, 7.78, 9.84], [3.83, 0.18, 8.91], [10.31, 6.33, 5.8], [8.61, 4.18, 8.79], [8.45, 9.42, 5.0], [7.2, 4.32, 1.57], [4.21, 8.37, 6.73], [10.37, 4.51, 1.22], [6.13, 1.47, 2.87], [1.26, 10.25, 7.05], [8.94, 1.57, 6.98], [3.22, 9.93, 1.34], [8.46, 9.6, 1.63], [0.78, 2.42, 9.09], [5.84, 3.14, 7.6], [6.32, 9.47, 9.84], [1.55, 1.93, 1.15], [3.02, 0.68, 4.29], [5.96, 0.35, 6.27], [5.02, 5.36, 9.54], [2.21, 6.6, 3.7], [9.25, 1.6, 3.22], [2.46, 5.61, 6.98], [7.57, 1.51, 10.6]], "O": [[0.65, 6.68, 7.48], [10.29, 0.01, 7.62], [6.77, 10.63, 4.26], [8.67, 3.49, 0.26], [9.15, 6.22, 1.32], [0.23, 0.95, 10.59], [1.98, 9.42, 10.65], [10.47, 8.61, 9.46], [5.38, 9.74, 7.93], [10.75, 7.51, 3.98], [0.93, 3.69, 10.8], [2.75, 9.25, 8.08], [10.46, 9.43, 1.42], [5.63, 0.62, 10.14], [3.18, 0.97, 10.82], [4.05, 5.39, 3.79], [7.48, 7.82, 8.88], [6.01, 2.62, 1.07], [9.59, 2.6, 5.12], [4.6, 8.69, 0.05], [2.08, 2.28, 5.28], [4.67, 2.16, 4.18], [1.5, 6.32, 10.25], [10.08, 2.99, 7.98], [8.98, 7.97, 6.44], [4.36, 10.11, 5.32], [6.63, 5.95, 2.66], [3.21, 3.34, 1.18], [6.62, 5.02, 8.21], [7.56, 2.33, 8.68], [4.68, 10.76, 2.57], [1.19, 5.21, 5.18], [1.89, 0.4, 2.52], [2.07, 1.13, 8.0], [9.27, 5.2, 4.04], [1.98, 3.82, 7.98], [6.0, 7.54, 5.71], [9.39, 5.93, 9.56], [5.02, 7.91, 3.2], [4.66, 3.35, 9.42], [3.89, 6.05, 0.35], [1.3, 5.34, 2.16], [6.64, 5.73, 10.85], [10.86, 2.78, 2.54], [1.58, 10.19, 5.08], [8.71, 5.07, 6.61], [2.35, 8.44, 2.65], [7.63, 3.02, 3.28], [3.96, 6.69, 8.3], [7.88, 10.54, 6.75], [4.09, 4.03, 6.48], [9.75, 10.59, 3.88], [4.5, 1.49, 7.26], [7.91, 0.72, 1.76], [6.32, 4.78, 5.1], [7.24, 8.27, 0.62], [2.94, 7.17, 5.65], [8.27, 10.4, 10.07], [7.09, 2.33, 6.06], [8.12, 8.28, 3.29]]}}, "density": {"method": "The volume that VASP's r²SCAN+rVV10 gave after the learned potential's quench.", "known_error": "It was 4% from the measured density (root mean square) in 45 oxide glasses and dense films.", "g_per_cm3": 6.55}, "thermal_conductivity": {"method": "Calculated by the harmonic theory of Allen and Feldman, in r²SCAN+rVV10 without spin, by our plane-wave PAW DFT code. That relaxed the cell's atoms again at its volume, to 0.003 eV/Å, and found its force constants by perturbation theory, at 500 eV and Γ. They were interpolated to 4×4×4 wavevectors, with the long-ranged forces of the Born charges. A mode's diffusivity sums its couplings to the others by the heat flux, and we gave that sum's delta function a Gaussian's standard deviation of 1 meV, which is four spacings of the lower half of the modes. The modes have Bose–Einstein statistics, and the structure is frozen at every temperature. Anharmonicity, the long free paths of sound waves, any electrons' heat and a film's interfaces are left out.", "known_error": "It usually reads low, and it failed its check on films. For about 55 bulk oxide glasses at room temperature, it gave a median 0.8 of the measured value, and 0.65 to 1.1 for eight in ten. About a quarter of those were measured as diffusivities, which we multiplied by our own heat capacities. For 19 oxide and nitride films the median was 0.8 too, but that range was 0.5 to 1.6, and it predicted the changes between one laboratory's films no better than assuming none. In–Zn and In–Ga–Zn oxides read 0.45 to 0.75, and no oxide of Hf or Zr could be checked. Other temperatures are nearly unchecked, and the cold values can be much lower still, as Si₃N₄'s was at 100 K.", "at_300_k_w_per_m_k": 0.849, "along_x_y_and_z_at_300_k_w_per_m_k": [0.83, 0.892, 0.824], "by_temperature_w_per_m_k": {"100 K": 0.477, "150 K": 0.626, "200 K": 0.729, "250 K": 0.8, "300 K": 0.849, "400 K": 0.907, "500 K": 0.939, "600 K": 0.958}}, "dielectric_response": {"method": "Perturbation theory in r²SCAN+rVV10 by our DFT code, on a shifted 2×2×2 mesh, with the ions' part from the harmonic modes at Γ. One soft mode can dominate that part in a cell.", "known_error": "These weren't themselves checked against measurements. In 356 oxide cells both constants were a median 2% above those of a method in VASP, whose static constant erred by about 25% against measured oxides. That one was 1.6 to 1.8 times too high for five of nine films with much La or Zr, and only 0.4 to 0.6 of the four highest measured constants, those of Nb₂O₅, SrTa₂O₆, LaLuO₃ and a bismuth borate.", "electronic_dielectric_constant": 4.28, "static_dielectric_constant": 20.3, "mean_born_charges_e": {"Ga": 2.98, "In": 3.26, "O": -2.12}}, "notes_on_the_results": {"remarks": ["2 of the 6 melts showed Bragg peaks at first, and ended amorphous only when cooled again, faster."]}, "run_times": ["r²SCAN+rVV10 relaxation, perturbation theory with a field and Allen–Feldman sums in our DFT code (100 atoms): 663 s on 16 vCPUs (AMD EPYC)."]}